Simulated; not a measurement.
{"formula": "SrAg2SnSeS3", "space_group": "P1", "property": "second-order optical susceptibility", "method": {"name": "r²SCAN perturbation theory to third order, for the electrons at low frequency with the ions held, on the structure from r²SCAN+rVV10", "program": "The DFT code, with our own scripts for the figures over directions", "known_error": "In our tests on CdTe, ZnGeP₂, GaAs and ZnO, whose gaps in r²SCAN are under 1.5 eV, the largest entries were 1.2, 1.2, 1.35 and 3.2 times those measured with infrared light (ZnO's by Zu et al., arXiv:2304.14532), and a smaller entry was far rougher."}, "notes": ["The response has local fields but no excitons, and keeps r²SCAN's own gap, which is about 0.4 eV on its k-mesh, though a mesh can miss the band edges.", "d is half of χ⁽²⁾, in Voigt's notation with x along a and y in the plane of a and b. Symmetry, and Kleinman's at low frequency, gives the entries that aren't listed, and all change sign in the inverted crystal.", "A powder's d is Kurtz and Perry's root mean square over orientations, which ignores phase matching. The largest d is a size, without its sign.", "Where a cation has a lone pair, as Pb, Bi and Sn can, r²SCAN can greatly overstate the polar distortion, as it did in PbTiO₃ and Sn₂P₂S₆.", "The values leave out spin–orbit coupling.", "The remaining notes are on the crystal's structure and ground state.", "r²SCAN+rVV10 puts Cu's and Ag's filled d levels too high, so such a compound's gap is typically 0.6 to 1.1 eV too narrow, and can close."], "structure": {"cell": {"a": 6.285, "b": 6.317, "c": 6.347, "alpha": 111.69, "beta": 113.09, "gamma": 103.3}, "sites": [["Ag", "1a", 0, 0, 0], ["Ag", "1a", 0.3934, 0.3636, -0.0029], ["Sr", "1a", 0.193, 0.6754, 0.5077], ["Sn", "1a", 0.6808, 0.1618, 0.4901], ["Se", "1a", 0.0678, 0.551, 0.9087], ["S", "1a", 0.3046, 0.1856, 0.489], ["S", "1a", 0.6654, 0.1482, 0.1009], ["S", "1a", 0.7125, 0.7953, 0.5051]], "relaxed_in": "r²SCAN+rVV10", "starting_structure": "a calculated one from the Open Quantum Materials Database"}, "values": {"powder_d_pm_per_V": 6.63, "largest_d_with_pump_and_harmonic_polarised_alike_pm_per_V": 11.7, "light_polarised_for_that_d": "at θ = 34° from z and φ = 91° from x", "d_pm_per_V": {"d23": 8.63, "d12": 3.4, "d11": -2.87, "d22": -2.54, "d14": -2.42, "d33": 1.82, "d13": 1.59, "d31": 1.51, "d32": 1.5, "d16": 0.41}, "refractive_indices_for_light_polarised": {"at θ = 88° from z and φ = −131° from x": 2.401, "at θ = 55° from z and φ = 137° from x": 2.635, "at θ = 36° from z and φ = −38° from x": 2.721}, "miller_ratio_pm_per_V": 0.036}, "ground_state": {"method": "r²SCAN+rVV10", "program": "dft", "energy_above_hull_meV_per_atom": 29, "magnetic_order": "none"}, "notes_on_the_results": {"notes": ["Miller's ratio is the powder's d over the cube of the mean linear susceptibility. The run bounds its own numerical error at 0.05 pm/V in an entry of d."]}, "run_times": {"this_property": ["r²SCAN DFPT Raman tensors and χ⁽²⁾ with their ground state (8 atoms, 4×4×4 k-mesh, 7×7×7 k-mesh for the density and further k-points of its own for the field's response): 11 min on 16 vCPUs (Intel Xeon)."]}}